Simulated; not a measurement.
{"formula": "Cs2MnRhH6", "space_group": "P-3m1", "property": "magnetic ground state among collinear orders", "method": {"name": "r²SCAN", "program": "dft", "known_error": "On metals of V to Ni other than oxides and halides in our tests, it told rightly whether a magnet has a net moment or is an antiferromagnet in 82 of 96, made strong magnets' net moments 14% too large on average, and gave moments to 13 of 22 that have no magnetic order. Its competing phases and elements may have used any of our builds. Put on one zero, their energies agreed within 0.13 meV per atom in nine of ten, but about one magnetic run in fifty ended in another state."}, "notes": ["The moments are spins alone, and a site's is that within a sphere whose radius is about 0.4 of its atom's shortest bond.", "The polarisation is averaged over about 0.1 eV.", "Moments that are too large can reverse the polarisation's sign, as they do in iron.", "In our tests r²SCAN made most magnetic metals' net moments too large, a few by over half. A weak moment can be several times too large, and even a large one may not be real."], "caution": "Some of these results are doubtful; see the notes after them.", "structure": {"cell": {"a": 6.431, "c": 5.075}, "sites": [["Cs", "2d", "1/3", "2/3", 0.2758], ["Mn", "1a", 0, 0, 0], ["Rh", "1b", 0, 0, 0.5], ["H", "6i", 0.1209, 0.8791, 0.7155]], "relaxed_in": "r²SCAN", "starting_structure": "a calculated one, made by putting other elements into a structure from the Materials Project or the Crystallography Open Database and relaxing it with the learned potential PET-OMat"}, "values": {"magnetic_order": "ferrimagnetic", "kind_of_order_is_decided_in_this_method": true, "net_moment_μB_per_formula_unit": 0.99, "magnetisation_T": 0.064, "site_moments_μB": {"Mn": [3.79, -3.55], "Rh": 0.28}, "spin_polarisation_at_fermi_level_percent": 32, "list_of_orders": [{"order": "spins opposed in all of the Mn–Mn pairs at 5.08 Å and none at 6.40 Å", "energy_meV_per_magnetic_atom": -6.8}, {"order": "the ground state's order (spins opposed in all of the Mn–Mn pairs at 5.08 Å and 2/3 at 6.40 Å)", "energy_meV_per_magnetic_atom": -1.2}, {"order": "parallel spins", "energy_meV_per_magnetic_atom": 0}, {"order": "spins opposed in none of the Mn–Mn pairs at 5.08 Å and 2/3 at 6.40 Å", "energy_meV_per_magnetic_atom": 15.2}]}, "ground_state": {"method": "r²SCAN", "program": "dft", "energy_above_hull_meV_per_atom": 45}, "notes_on_the_results": {"notes": ["By their coarse meshes of k-points, the list's energies can be several meV off.", "Spins are opposed in all of the Mn–Mn pairs at 5.07 Å and in 2/3 at 6.43 Å.", "This is the lowest state found from four collinear starts. The list's distances and energies, per Mn, are from rougher runs with fewer k-points, on the structure relaxed from parallel spins. With the two compared states relaxed and with the full k-points, this state lies 13.3 meV per Mn below parallel spins. The order that is lowest in the list ends 4.6 meV per Mn above this one.", "In its magnetic order, a distortion strains the crystal by up to 0.4% and shifts atoms by up to 0.04 Å, which is averaged out in the structure that is given.", "The minority spin has a gap of 2.12 eV, with the Fermi level within 0.05 eV of its upper edge."]}}